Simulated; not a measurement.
{"formula": "CaSb2O(PO4)2", "space_group": "Pnma", "property": "Bader charges", "method": {"name": "r²SCAN, with Bader's analysis of the density", "program": "our DFT code", "known_error": "In our tests on over 100 crystals, our DFT code's and VASP's mean charges of an element differed by 0.01 e in the median, and by about 0.3 e at most, in perchlorates, where our DFT code's match a calculation with all the electrons."}, "notes": ["Sites are numbered by element in the order of the structure's list, and are given only where an element's atoms differ by 0.05 e or more.", "A Bader charge is not an oxidation state: in a salt it's usually smaller, and in an alloy it also counts how the atoms share the space.", "Our own script averages the atoms' charges, and gives any maximum of the density on a bond between two like atoms of a non-metal or metalloid to those atoms.", "The values leave out spin–orbit coupling.", "The remaining notes are on the crystal's structure and ground state.", "The gap in r²SCAN is typically 20 to 30% too narrow, by our tests."], "values": {"mean_charges_e": {"Ca": 1.69, "Sb": 2.07, "P": 3.86, "O": -1.5}, "charges_of_unlike_sites_e": {"O1": -1.29, "O2": -1.52, "O3": -1.57, "O4": -1.54, "O5": -1.5, "O6": -1.53, "O7": -1.54}, "mean_basin_volumes_Å3": {"Ca": 12.8, "Sb": 17.1, "P": 2.8, "O": 15.3}}, "structure": {"cell": {"a": 15.725, "b": 6.927, "c": 6.984}, "sites": [["Ca", "4c", 0.2196, 0.25, 0.0825], ["Sb", "4a", 0, 0, 0], ["Sb", "4c", 0.1156, 0.25, 0.6], ["P", "4c", 0.3073, 0.25, 0.5822], ["P", "4c", 0.4188, 0.25, 0.099], ["O", "4c", 0.0785, 0.25, 0.8785], ["O", "4c", 0.2401, 0.25, 0.7482], ["O", "4c", 0.2548, 0.25, 0.3997], ["O", "4c", 0.4704, 0.25, 0.9153], ["O", "4c", 0.4825, 0.25, 0.2752], ["O", "8d", 0.1387, 0.5639, 0.099], ["O", "8d", 0.1397, 0.5731, 0.6152]], "relaxed_in": "r²SCAN", "starting_structure": "a calculated one from the Materials Project"}, "ground_state": {"method": "r²SCAN", "program": "our DFT code", "energy_above_hull_meV_per_atom": 105, "magnetic_order": "none"}, "run_times": {"this_property": ["Our DFT code, r²SCAN single point with Bader charges (56 atoms, 60 k-points): 55 s on 16 vCPUs (Intel Xeon)."]}}